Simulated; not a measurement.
{"formula": "BaPd2Si", "space_group": "Cmcm", "property": "plasma frequency and Fermi velocity", "method": {"name": "r²SCAN", "program": "The DFT code and BoltzTraP2 26.3.1", "known_error": "In our tests on 28 metals, its plasma frequencies missed the measured ones by 13% in the median and were mostly too high, most of all in the magnets Fe and FeSn, at 1.7 and 2.6 times the measured."}, "notes": ["BoltzTraP2 interpolated the bands from 3474 irreducible k-points. The sums over the Fermi surface are at 300 K, without spin–orbit coupling. The plasma frequency is Drude's, unscreened. All electrons are taken to have one mean free path λ, which isn't calculated. Correlations that make electrons heavier are left out."], "values": {"plasma_frequency_eV": 3.96, "rms_fermi_velocity_1e5_m_per_s": 5.82, "resistivity_times_mean_free_path_1e-16_ohm_m2": 20.5, "lowest_plasma_frequency_eV": 1.29, "highest_plasma_frequency_eV": 4.85, "resistivity_times_mean_free_path_along_best_axis_1e-16_ohm_m2": 13.6, "resistivity_times_mean_free_path_along_worst_axis_1e-16_ohm_m2": 114}, "structure": {"cell": {"a": 4.156, "b": 12.402, "c": 7.011}, "sites": [["Ba", "4c", 0, 0.0639, 0.25], ["Pd", "8f", 0, 0.3137, 0.0586], ["Si", "4c", 0, 0.7895, 0.25]], "relaxed_in": "r²SCAN", "starting_structure": "a calculated one from the Open Quantum Materials Database"}, "ground_state": {"method": "r²SCAN", "program": "dft", "energy_above_hull_meV_per_atom": 23, "magnetic_order": "none"}, "notes_on_the_results": {"notes": ["The plasma frequency is 4.85 eV along c, 4.66 along a and 1.29 along b, with a root mean square of 3.96. On their own k-mesh, these sums have 0.40 states per eV and atom at the Fermi level.", "The resistivity times λ is 13.6 × 10⁻¹⁶ Ω m² along c, 15.6 along a and 114 along b, with a harmonic mean of 20.5.", "The remaining notes are on the crystal's structure and ground state.", "Another structure of this formula, one from OQMD in space group Pnma, lies 19 meV per atom below the crystal."]}, "run_times": {"this_property": ["r²SCAN single point with band energies (8 atoms, 240 k-points, bands at 88 k-points): 30 s on 4 vCPUs (Intel Xeon).", "r²SCAN single point with band energies, 10 runs (8 atoms, 240 k-points): from 13 s (bands at 320 k-points) to 46 s (bands at 1,158 k-points) on 16 vCPUs (Intel Xeon), summing to 4.5 min.", "BoltzTraP2, band interpolation and Boltzmann transport, 4 runs (8 atoms): from 5 s (5 bands, 88 irreducible k-points) to 11 s (5 bands, 1,326 irreducible k-points) on 4 vCPUs (AMD EPYC), summing to 29 s.", "BoltzTraP2, band interpolation and Boltzmann transport (8 atoms, 6 bands, 3,474 irreducible k-points): 47 s on 32 vCPUs (AMD EPYC).", "Together these used 1.7 vCPU-hours."]}}